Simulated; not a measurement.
{"formula": "ScBO3", "space_group": "R-3c", "property": "vacancy", "of": {"defect": "B vacancy", "charge": 0}, "method": {"name": "r²SCAN supercell, relaxed in a fixed cell", "program": "dft", "known_error": "In 25 pure metals the vacancy's energy was 0.3 eV from the measured one on average and up to 1.1 eV off, and five vacancies other than O's in compounds with a gap were 0.2 to 1.1 eV too low; no alloy or metallic compound was checked, and of magnetic compounds only two oxides, whose O vacancies were 0.3 and 0.9 eV too high."}, "notes": ["It is in a supercell of 110 atoms that repeats every 10.6 Å.", "In the compound the chemical potential of B is at most its element's, and wherever it is lower, the vacancy costs less by as much.", "Only the neutral defect was calculated, though in a crystal with a gap a charged one may cost less.", "The remaining notes are on the crystal's structure and ground state.", "The gap in r²SCAN is typically 20 to 30% too narrow, by our tests."], "caution": "Some of these results are doubtful; see the notes after them.", "values": {"formation_energy_with_its_atom_put_in_its_element_eV": 10.08, "the_same_with_no_atom_moved_eV": 11.37, "element_as": "α-rhombohedral B (space group R-3m)", "change_of_net_moment_muB": 1.0}, "structure": {"cell": {"a": 4.763, "c": 15.302}, "sites": [["Sc", "6b", 0, 0, 0], ["B", "6a", 0, 0, 0.25], ["O", "18e", 0.2893, 0, 0.25]], "relaxed_in": "r²SCAN", "starting_structure": "a measured one from the Crystallography Open Database"}, "ground_state": {"method": "r²SCAN", "program": "dft", "energy_above_hull_meV_per_atom": 0, "magnetic_order": "none"}, "notes_on_the_results": {"notes": ["Relaxing moves the nearest atoms: 3 O by between 0.56 Å inwards and 0.22 Å outwards. The distances that shorten by 0.4 Å or more, to under 3.6 Å, are 1 O–O from 2.39 to 1.34 Å, 1 O–Sc from 3.33 to 2.84 Å, 1 O–Sc from 4.20 to 3.30 Å, 1 B–O from 4.00 to 3.38 Å, 1 O–O from 4.00 to 3.39 Å and 1 O–O from 4.00 to 3.55 Å.", "The crystal's gap in r²SCAN is 4.81 eV, and the vacancy leaves 4.0 electrons in it, about 0.5 eV above the valence band, and 1.0 electrons in it, about 0.9 eV above the valence band, and 1.0 empty states in it, about 2.0 eV above the valence band. Further filled levels lie up to about 0.3 eV above the valence band.", "Many real oxides, nitrides and halides trap a hole on one or two anions beside a cation's vacancy, and a functional without exact exchange tends to spread it. So such a vacancy's empty levels may lie much deeper in the gap, and nothing here shows that it is a shallow acceptor.", "A learned potential (PET-OMat) gave DFT its first guess. It also pushed the atoms around this vacancy to look for other minima, and the lowest that it reached in that way led DFT to the same energy as another starting structure. From the undistorted crystal, DFT reached the same energy. A further starting structure for DFT had a new bond between two of the vacancy's anions. That gave no clearly lower form."]}, "run_times": {"this_property": ["The learned potential PET-OMat, relaxations of a supercell with a vacancy (109 atoms, 1 defect position): 1.9 min on 16 vCPUs (Intel Xeon).", "r²SCAN relaxation in a fixed cell, 9 runs (8 k-points): from 38 s (110 atoms, 5 steps) to 3.6 min (109 atoms, spin-polarised, 10 steps) on 16 vCPUs (AMD EPYC), summing to 18 min.", "r²SCAN single point, 10 runs (109 atoms, spin-polarised): from 50 s (8 k-points) to 2.3 min (18 k-points) on 16 vCPUs, summing to 12 min.", "r²SCAN single point, 2 runs (10 atoms): 9 s (88 k-points) and 17 s (198 k-points) on 4 vCPUs (AMD EPYC).", "Together these used 8.5 vCPU-hours.", "Its runs, timed or not, include those on the perfect crystal, but not any shared ones behind its element's energy."]}}